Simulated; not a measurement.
{"formula": "Ca2AuBi", "space_group": "P4/mmm", "property": "band gap", "method": {"name": "HSE06, without phonons or spin–orbit coupling, but for the values that name the coupling", "program": "dft", "known_error": "In our tests HSE06 closed several narrow gaps, of up to 0.3 eV, and an optical one of 0.75 eV. A zero can also be false where the real crystal has a lower symmetry."}, "structure": {"cell": {"a": 3.703, "c": 7.694}, "sites": [["Ca", "2g", 0, 0, 0.2262], ["Au", "1c", 0.5, 0.5, 0], ["Bi", "1d", 0.5, 0.5, 0.5]], "relaxed_in": "r²SCAN+rVV10", "starting_structure": "a calculated one from the Open Quantum Materials Database"}, "values": {"band_gap_eV": 0.0, "band_gap_with_spin_orbit_eV": 0.0}, "ground_state": {"method": "r²SCAN+rVV10", "program": "dft", "energy_above_hull_meV_per_atom": 123, "band_gap_eV": 0.0, "band_gap_with_spin_orbit_eV": 0.0, "magnetic_order": "none"}, "notes_on_the_results": {"notes": ["When HSE06 is made self-consistent with spin–orbit coupling, there is still no gap.", "The remaining notes are on the crystal's structure and ground state.", "Another structure of this formula, one from our own calculations in space group P2_1/m, lies 113 meV per atom below the crystal."]}, "run_times": {"this_property": ["HSE06 single point with band energies (4 atoms, 144 k-points, bands at 7 k-points): 18 s on 16 vCPUs (Intel Xeon).", "r²SCAN+SOC single point with band energies (4 atoms, 294 k-points, with a search for the band edges over many further k-points): 9 s on 16 vCPUs (AMD EPYC).", "HSE06+SOC single point with band energies (4 atoms, 144 k-points, bands at 4 k-points): 64 s on 16 vCPUs (AMD EPYC).", "r²SCAN single point, 2 runs (4 atoms): 3 s (100 k-points) and 11 s (1,944 k-points) on 4 vCPUs (AMD EPYC).", "r²SCAN single point with band energies (4 atoms, 432 k-points, bands at 205 k-points): 8 s on 4 vCPUs (AMD EPYC).", "Together these used 26 vCPU-minutes."]}}